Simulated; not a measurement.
{"formula": "Ag8SnSe6", "space_group": "Pmn2_1", "property": "relaxed structure and ground state", "method": {"name": "PBE", "program": "dft", "in_general": "The crystal is relaxed with density functional theory in a plane-wave PAW code, using PBE, a GGA functional, with spin. DFT starts from a learned potential's guess (PET-MAD or PET-OMat) where that lies near the starting structure, and from the starting structure too where the guess goes far. A few collinear magnetic orders are tried wherever a moment survives, and the relaxation keeps the starting symmetry unless such an order lowers it. All this is at 0 K, for perfectly ordered crystals, without zero-point energy, spin–orbit coupling, a Hubbard U or long-range dispersion forces."}, "structure": {"cell": {"a": 8.089, "b": 7.929, "c": 11.246}, "sites": [["Ag", "2a", 0, 0.1238, 0], ["Ag", "2a", 0, 0.192, 0.4275], ["Ag", "4b", 0.2317, 0.6698, 0.098], ["Ag", "4b", 0.2126, 0.6171, 0.8307], ["Ag", "4b", 0.1914, 0.0209, 0.2238], ["Sn", "2a", 0, 0.7466, 0.4805], ["Se", "2a", 0, 0.2996, 0.2098], ["Se", "2a", 0, 0.5072, 0.6355], ["Se", "2a", 0, 0.7898, 0.9685], ["Se", "2a", 0, 1.0069, 0.6161], ["Se", "4b", 0.239, 0.259, 0.8534]], "relaxed_in": "PBE", "starting_structure": "a measured one from the Crystallography Open Database", "before_relaxation": {"space_group": "Pmn2_1", "cell": {"a": 7.917, "b": 7.822, "c": 11.045}, "sites": [["Ag", "2a", 0, 0.1106, 0], ["Ag", "2a", 0, 0.2229, 0.4368], ["Ag", "4b", 0.1839, 0.6562, 0.1106], ["Ag", "4b", 0.2044, 0.6023, 0.8099], ["Ag", "4b", 0.2058, 0.0287, 0.2284], ["Sn", "2a", 0, 0.7501, 0.4726], ["Se", "2a", 0, 0.303, 0.1999], ["Se", "2a", 0, 0.497, 0.6628], ["Se", "2a", 0, 0.784, 0.9569], ["Se", "2a", 0, 0.992, 0.6109], ["Se", "4b", 0.2387, 0.2485, 0.8506]]}}, "values": {"volume_Å3_per_atom": 24.04, "density_g_per_cm3": 6.7, "formation_energy_eV_per_atom": -0.151, "band_gap_eV": 0.0, "magnetic_order": "none"}, "measured": ["The calculation began from the structure of COD 1509989 (Gulay et al., Journal of Alloys and Compounds, 2002, doi:10.1016/S0925-8388(01)01970-3)."], "notes_on_the_results": {"notes": ["Relaxed Ag₈SnSe₆: space group Pmn2_1, 30 atoms in the primitive cell, 24.04 Å³ per atom, 6.70 g/cm³", "Neighbours: Ag1 has 4 Se (1 at 2.67, 1 at 2.74 and 2 at 2.76 Å) and 2 Ag at 3.07 Å [AgSe₄, with angles of 89, 108 and 128°]. Ag2 has 3 Se (1 at 2.58, 1 at 2.59 and 1 at 3.42 Å, the nearest two 165° apart) and 6 Ag (2 at 2.98, 2 at 3.08 and 2 at 3.10 Å) [2 more Se at 4.07 Å]. Ag3 has 4 Se (2 at 2.56 to 2.62, 1 at 2.94 and 1 at 3.37 Å, the nearest two 154° apart) and 3 Ag (1 at 3.04, 1 at 3.10 and 1 at 3.14 Å) [AgSe₄, with angles of 75 to 154°; 1 more Se at 3.70 Å]. Ag4 has 4 Se at 2.69 to 2.92 Å and 5 Ag at 2.98 to 3.50 Å. Ag5 has 3 Se (1 at 2.70, 1 at 2.71 and 1 at 2.78 Å) and 5 Ag at 3.07 to 3.21 Å. Sn has 4 Se (2 at 2.55, 1 at 2.57 and 1 at 2.58 Å) [SnSe₄ tetrahedron, angles 101 to 112°]. Se1 has 6 Ag at 2.59 to 2.77 Å. Se2 has 1 Sn at 2.58 Å and 5 Ag (2 at 2.62, 2 at 2.92 and 1 at 3.42 Å). Se3 has 5 Ag (2 at 2.56, 1 at 2.67 and 2 at 2.69 Å). Se4 has 1 Sn at 2.57 Å and 5 Ag (1 at 2.58, 2 at 2.78 and 2 at 3.37 Å). Se5 has 1 Sn at 2.55 Å and 4 Ag at 2.71 to 2.94 Å. The shortest Ag–Sn distance is 3.58 Å.", "DFT ends in this structure both from the starting structure and from a learned potential's guess.", "Formation energy: −0.151 eV per atom, from fcc Ag (space group Fm-3m), grey Sn (space group Fd-3m) and trigonal Se (space group P3_121).", "Magnetism: no moments. No lower state came from starting with parallel spins.", "Band gap (PBE): none, or under 0.05 eV, as the valence and conduction bands touch or nearly do. They are at most 0.01 eV apart, and the search goes no further. The density of states at the Fermi level, averaged over about 0.1 eV, is under 0.02 per eV per atom."]}, "run_times": {"this_calculation": ["The learned potential PET-MAD, first guess at the structure, which DFT may not use (30 atoms): 13 s on 4 vCPUs (AMD EPYC).", "PBE single point, 2 runs (30 atoms, spin-polarised): 82 s (3×3×3 k-mesh) and 85 s (18 k-points) on 4 vCPUs (AMD EPYC).", "PBE single point, 4 runs (30 atoms): from 23 s (72 k-points, light settings) to 45 s (72 k-points, spin-polarised, light settings) on 16 vCPUs, summing to 2.4 min.", "PBE relaxation, 2 runs (30 atoms, 6 steps): 33 s (24 k-points) and 66 s (72 k-points) on 16 vCPUs (Intel Xeon).", "PBE single point with band energies, 3 runs (30 atoms, 72 k-points): from 41 s (bands at 17 k-points) to 80 s (bands at 91 k-points) on 16 vCPUs (AMD EPYC), summing to 2.8 min.", "Together these used 2.0 vCPU-hours."]}}